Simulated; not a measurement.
{"formula": "Zr3N4", "space_group": "I-43d", "property": "surface energy and band edges", "of": {"face": "(1 0 0)", "termination": "half a plane of Zr, with 2 N at 0.44 Å beneath it as cut"}, "method": {"name": "r²SCAN on a slab, with HSE06 for the band edges that are marked so", "program": "dft", "known_error": "In our tests on ten faces, ionisation energies were on average 0.4 eV off in HSE06 and 0.8 in r²SCAN, and up to 1.1 and 1.7 too low (MgO), and seven faces' affinities 0.3 and 0.4 eV off on average, and up to 0.9 and 1.2; the surface energy is untested."}, "notes": ["The cut leaves half of one plane on each side, and a face that ends in a whole plane can have very different values.", "The cut breaks 34.8 Zr–N (2.22 to 2.49 Å) bonds per nm², for the two new faces together.", "The slab is bare and stoichiometric. A learned potential (PET-OMat) chose its cut and starting positions, from which r²SCAN relaxed it, with its middle held. A reconstruction may have been missed.", "The remaining notes are on the crystal's structure and ground state.", "The measured crystal that matches it was made under high pressure, and may be only metastable at normal pressure.", "A real form can lie above another if it is made at high pressure or temperature. DFT can also misrank two forms, as r²SCAN puts rutile above anatase, and hcp Co above bcc."], "caution": "Some of these results are doubtful; see the notes after them.", "structure": {"cell": {"a": 6.776}, "sites": [["Zr", "12a", 0.375, 0, 0.25], ["N", "16c", 0.0647, 0.0647, 0.0647]], "relaxed_in": "r²SCAN", "starting_structure": "a measured one from the Crystallography Open Database", "slab": {"atoms": 84, "thickness_A": 20.3, "surface_cell": {"a": 6.78, "b": 6.78, "gamma": 90.0}}}, "values": {"surface_energy_J_per_m2": 2.1, "ionisation_energy_eV": 3.44, "electron_affinity_eV": 2.43, "ionisation_energy_hse06_eV": 3.73, "electron_affinity_hse06_eV": 2.17, "gap_at_face_eV": 1.01, "tensile_surface_stress_averaged_over_directions_N_per_m": 3.0, "outer_atoms_move_out_from_slab_middle_A": {"Zr": -0.16}}, "ground_state": {"method": "r²SCAN", "program": "dft", "energy_above_hull_meV_per_atom": 61, "magnetic_order": "none"}, "notes_on_the_results": {"notes": ["Another cut of this face, which the learned potential puts about as low or lower, wasn't calculated to the end or failed a check.", "The remaining notes are on the crystal's structure and ground state.", "The crystal lies 61 meV per atom above another structure of this formula, one from the Materials Project in space group Pnma.", "At its size, the gap in r²SCAN is typically 20 to 40% too narrow, by our tests, and can be under half the real one."]}, "run_times": {"this_property": ["The learned potential PET-OMat, first guess at the structure, which DFT may not use (14 atoms): 7 s on 4 vCPUs (AMD EPYC).", "The learned potential PET-OMat, screening and relaxations of candidate slabs, 3 runs (at most 128 atoms): from 1.7 min (1 face) to 2.8 min (8 faces) on 16 vCPUs (Intel Xeon), summing to 6.4 min.", "r²SCAN single point, 18 runs: from 12 s (14 atoms, 195 k-points) to 5.2 min (84 atoms, 60 k-points, cell with vacuum) on 16 vCPUs (AMD EPYC), summing to 26 min.", "r²SCAN single point, 5 runs: from 9 s (14 atoms, 72 k-points) to 1.7 min (14 atoms, 1,440 k-points) on 4 vCPUs (AMD EPYC), summing to 4.2 min.", "r²SCAN relaxation in a fixed cell, 6 runs (cell with vacuum): from 46 s (84 atoms, 6 k-points, 7 steps) to 3.6 min (140 atoms, 12 k-points, 6 steps) on 16 vCPUs, summing to 7.8 min.", "r²SCAN single point with band energies, 3 runs (cell with vacuum): from 72 s (84 atoms, 9 k-points, bands at 16 k-points) to 3.5 min (140 atoms, 15 k-points, bands at 14 k-points) on 16 vCPUs (AMD EPYC), summing to 6.8 min.", "r²SCAN single point with band energies, 2 runs (14 atoms, bands at 1 k-point): 6 s (4×4×4 k-mesh) and 7 s (5×5×5 k-mesh) on 4 vCPUs (AMD EPYC).", "HSE06 single point with band energies (14 atoms, 5×5×5 k-mesh, bands at 1 k-point): 34 s on 16 vCPUs (AMD EPYC).", "HSE06 single point, 3 runs (cell with vacuum): from 8.4 min (56 atoms, 4 k-points) to 97 min (84 atoms, 6 k-points) on 16 vCPUs (AMD EPYC), summing to 2.0 h.", "Together these used 45 vCPU-hours.", "These runs were for 6 cuts of its faces together."]}}